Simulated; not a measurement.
{"formula": "SrIn2Se2S2", "space_group": "Cccm", "property": "phonon spectrum", "method": {"name": "harmonic phonons by finite displacements in r²SCAN+rVV10", "program": "The DFT code for the forces and phonopy 4.13 for the interpolation, with our own scripts for the force constants and sums", "known_error": "In our tests of r²SCAN on insulators without moments, the highest optical frequency at Γ, without any longitudinal shift, was typically 1.3% from the measured one (91 crystals) and the entropy at 298 K 1.2% (62), with nine in ten within about 6 and 4%, but one soft polar mode was 30% too low."}, "notes": ["The force constants are from frozen waves at 6 distinct wavevectors, on a superlattice that is at least 12 Å across.", "The LO–TO splitting is from Born charges and ε∞ found by perturbation theory with r²SCAN.", "The sums over the modes are given whether or not the crystal survives to each temperature, and leave out anharmonicity and thermal expansion.", "An instability between the calculated wavevectors could be missed, as could a weak one to a uniform strain.", "The Debye temperature is that of a Debye spectrum with the same mean frequency, and can lie far from the usual one, which rests on the sound waves.", "The dispersion's lines are in the reciprocal axes of the conventional cell, and run from Γ up to the wave that doubles the primitive cell. A point with * is interpolated, which is least sure for the lowest branches, and can make a real mode imaginary. At ζ = 0 the longitudinal modes have their shift for that direction.", "Wavevectors q are in the reciprocal axes of the conventional cell. After ≡ comes the shortest equivalent one.", "The remaining notes are on the crystal's structure and ground state.", "The gap in r²SCAN+rVV10 is typically 20 to 30% too narrow, by our tests."], "structure": {"cell": {"a": 6.661, "b": 10.644, "c": 10.784}, "sites": [["Sr", "4a", 0, 0, 0.25], ["In", "8l", 0.0028, 0.2769, 0], ["Se", "8k", 0.25, 0.25, 0.318], ["S", "8l", 0.2146, 0.0763, 0]], "relaxed_in": "r²SCAN+rVV10", "starting_structure": "a calculated one, made by putting other elements into a structure from the Materials Project or the Crystallography Open Database and relaxing it with the learned potential PET-OMat"}, "values": {"has_imaginary_modes": false, "highest_frequency_cm-1": 349, "optical_frequencies_at_gamma_cm-1": [48, 51, 52, 52, 59, 66, 71, 75, 76, 79, 93, 94, 117, 119, 128, 132, 137, 139, 141, 158, 160, 174, 174, 176, 177, 185, 188, 208, 221, 225, 234, 234, 241, 250, 251, 305, 306, 345, 349], "frequencies_at_zone_boundary_cm-1": {"q = (0, 0, 1/2)": [28, 28, 31, 31, 49, 49, 53, 53, 67, 67, 77, 77, 86, 86, 104, 104, 123, 123, 135, 135, 141, 141, 159, 159, 175, 175, 187, 187, 188, 188, 223, 223, 234, 234, 242, 242, 251, 251, 306, 306, 347, 347], "q = (1/2, 1/2, 0)": [36, 45, 45, 56, 58, 61, 62, 66, 66, 85, 88, 88, 94, 97, 103, 105, 107, 107, 120, 125, 131, 141, 160, 164, 168, 169, 186, 187, 198, 202, 212, 214, 219, 221, 241, 246, 247, 271, 314, 328, 341, 347], "q = (1, 0, 0) ≡ (0, 1, 0)": [40, 47, 52, 54, 59, 60, 61, 63, 66, 71, 78, 81, 82, 99, 105, 110, 121, 121, 123, 133, 141, 146, 166, 169, 170, 170, 176, 179, 188, 188, 207, 219, 224, 235, 244, 244, 255, 257, 332, 333, 338, 340], "q = (1/2, 1/2, 1/2)": [40, 46, 52, 52, 56, 57, 60, 65, 75, 83, 90, 91, 94, 96, 104, 104, 106, 108, 115, 124, 135, 137, 160, 166, 169, 172, 186, 189, 195, 199, 212, 215, 220, 221, 241, 247, 247, 271, 314, 328, 342, 345], "q = (1, 0, 1/2) ≡ (0, 1, 1/2)": [44, 44, 56, 56, 56, 56, 62, 62, 64, 64, 83, 83, 98, 98, 105, 105, 118, 118, 123, 123, 144, 144, 171, 171, 172, 172, 177, 177, 188, 188, 221, 221, 223, 223, 244, 244, 256, 256, 335, 335, 336, 336]}, "dispersion_cm-1": {"(ζ, 0, 0)": {"ζ = 0": [0, 0, 0, 48, 51, 52, 52, 59, 66, 72, 75, 76, 79, 93, 94, 117, 119, 130, 132, 137, 139, 141, 158, 160, 174, 176, 177, 185, 188, 189, 208, 221, 225, 235, 241, 250, 251, 254, 306, 330, 345, 349], "ζ = 1/2*": [40, 42, 48, 52, 52, 56, 59, 70, 78, 85, 88, 89, 91, 93, 94, 105, 108, 111, 122, 124, 130, 141, 161, 161, 169, 170, 185, 188, 198, 202, 212, 213, 219, 221, 244, 245, 258, 262, 320, 321, 342, 348], "ζ = 1": [40, 47, 52, 54, 59, 60, 61, 63, 66, 71, 78, 81, 82, 99, 105, 110, 121, 121, 123, 133, 141, 146, 166, 169, 170, 170, 176, 179, 188, 188, 207, 219, 224, 235, 244, 244, 255, 257, 332, 333, 338, 340]}, "(0, ζ, 0)": {"ζ = 0": [0, 0, 0, 48, 51, 52, 53, 59, 66, 71, 75, 76, 79, 93, 94, 117, 119, 128, 132, 139, 141, 156, 158, 160, 174, 174, 176, 177, 188, 191, 208, 221, 225, 234, 241, 245, 250, 251, 305, 332, 345, 349], "ζ = 1/2*": [28, 30, 46, 50, 53, 57, 57, 62, 69, 69, 74, 76, 88, 90, 102, 111, 113, 126, 128, 140, 144, 149, 163, 163, 172, 173, 175, 179, 188, 189, 208, 220, 224, 238, 241, 243, 253, 254, 316, 334, 342, 346], "ζ = 1": [40, 47, 52, 54, 59, 60, 61, 63, 66, 71, 78, 81, 82, 99, 105, 110, 121, 121, 123, 133, 141, 146, 166, 169, 170, 170, 176, 179, 188, 188, 207, 219, 224, 235, 244, 244, 255, 257, 332, 333, 338, 340]}, "(0, 0, ζ)": {"ζ = 0": [0, 0, 0, 48, 51, 52, 52, 59, 66, 71, 75, 76, 79, 94, 95, 117, 119, 128, 132, 137, 139, 141, 158, 160, 174, 174, 177, 185, 188, 200, 221, 225, 234, 235, 241, 244, 250, 251, 305, 306, 345, 349], "ζ = 1/4*": [15, 15, 27, 42, 42, 51, 54, 62, 63, 70, 76, 79, 79, 92, 97, 113, 119, 127, 133, 136, 139, 141, 158, 160, 174, 177, 179, 186, 188, 197, 222, 225, 234, 234, 241, 243, 251, 251, 305, 306, 346, 349], "ζ = 1/2": [28, 28, 31, 31, 49, 49, 53, 53, 67, 67, 77, 77, 86, 86, 104, 104, 123, 123, 135, 135, 141, 141, 159, 159, 175, 175, 187, 187, 188, 188, 223, 223, 234, 234, 242, 242, 251, 251, 306, 306, 347, 347]}}, "density_of_states": {"bin_width_cm-1": 20, "percent_of_modes": [0, 2, 13, 9, 10, 8, 8, 3, 9, 9, 5, 5, 8, 1, 0, 2, 3, 4]}, "mean_frequency_cm-1": 155, "mean_frequency_by_element_cm-1": {"Sr": 100, "In": 125, "Se": 139, "S": 227}, "debye_temperature_of_the_mean_frequency_K": 297, "widest_gap_cm-1": 34, "branch_groups": [{"branches": 38, "range_cm-1": [0, 271], "kinetic_energy_percent": {"Se": 32, "In": 30, "S": 23, "Sr": 16}}, {"branches": 4, "range_cm-1": [305, 349], "kinetic_energy_percent": {"S": 82, "In": 18}}], "zero_point_energy_meV_per_atom": 28.8, "vibrational_free_energy_meV_per_atom": {"50 K": 28, "100 K": 22, "200 K": 0, "298 K": -34, "600 K": -180, "1000 K": -434}, "vibrational_entropy_J_per_K_mol_atoms": {"50 K": 5.7, "100 K": 14.7, "200 K": 28.3, "298 K": 37.4, "600 K": 54.3, "1000 K": 66.9}, "isochoric_heat_capacity_J_per_K_mol_atoms": {"50 K": 9.2, "100 K": 16.7, "200 K": 22.0, "298 K": 23.5, "600 K": 24.6, "1000 K": 24.8}, "isochoric_specific_heat_at_298_K_J_per_g_K": 0.305, "mean_on_site_force_constant_N_per_m": {"Sr": 59, "In": 153, "Se": 109, "S": 111}, "rms_displacement_along_one_axis_at_298_K_Å": {"Sr": 0.118, "In": 0.116, "Se": 0.114, "S": 0.112}, "rms_displacement_along_one_axis_at_0_K_Å": {"Sr": 0.047, "In": 0.042, "Se": 0.045, "S": 0.055}, "rms_displacement_by_axis_at_298_K_Å": {"Sr": {"a": 0.13, "b": 0.11, "c": 0.114}, "In": {"a": 0.089, "b": 0.129, "c": 0.126}, "Se": {"a": 0.109, "b": 0.128, "c": 0.102}, "S": {"a": 0.108, "b": 0.111, "c": 0.117}}}, "ground_state": {"method": "r²SCAN+rVV10", "program": "dft", "energy_above_hull_meV_per_atom": 13, "magnetic_order": "none"}, "notes_on_the_results": {"notes": ["The optical frequencies at Γ are without the shift of the longitudinal modes, which takes none above the highest.", "The zone's boundary is listed only where a wave doubles the cell. The softest mode there has 44% of its kinetic energy on In, 28% on Se, 18% on Sr and 11% on S."]}, "run_times": {"this_property": ["r²SCAN+rVV10 single point (14 atoms, 64 k-points): 22 s on 4 vCPUs (AMD EPYC).", "r²SCAN+rVV10 single point, 58 runs: from 13 s (14 atoms, 64 k-points) to 43 s (28 atoms, 32 k-points) on 16 vCPUs, summing to 25 min.", "r²SCAN DFPT permittivity and Born charges with their ground state (14 atoms, 48 k-points, further k-points of its own for the field's response): 24 s on 16 vCPUs (AMD EPYC).", "phonopy, phonon spectrum and thermal properties from given force constants (14 atoms): 6 s on 4 vCPUs (AMD EPYC).", "phonopy, phonon density of states from given force constants (14 atoms): 4 s on 4 vCPUs (AMD EPYC).", "phonopy, phonon dispersion from given force constants (14 atoms): 3 s on 4 vCPUs (AMD EPYC).", "Together these used 6.8 vCPU-hours."]}}